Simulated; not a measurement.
{"conductor": "W (bcc)", "boundary": "Σ5 (310)[001] symmetric tilt boundary", "disorientation_deg": 36.9, "guest": "S", "series": ["The resistance that guests add to the Σ5 (310)[001] symmetric tilt boundary of W (bcc)", "The resistance that S adds to conductors' grain boundaries"], "method": "Landauer transmission at zero bias between two semi-infinite perfect crystals, from plane-wave PAW DFT in our DFT code, in r²SCAN, PBEsol, LAK (the meta-GGA of Lebeda, Aschebrock and Kümmel) and PBEsol+SOC (with spin–orbit coupling), all on one structure. The junction's potential comes from a slab of 50 atoms, with about 15 Å or more of each crystal, k-points that span 38 Å or more, a Gaussian smearing of 0.1 eV and no search for lower electronic states. Each crystal's potential comes from a bulk run of its own. The plane waves fade out smoothly around 330 eV in r²SCAN, 330 eV in PBEsol, 570 eV in LAK and 330 eV in PBEsol+SOC. The conductance per area, G, is averaged over the electrons' energies at 300 K, with the atoms at rest, and is summed over 1,938 inequivalent k-points in r²SCAN, which the program refined. With G₁ and G₂ the perfect crystals' ballistic conductances, the specific resistance is 1/G − (1/G₁ + 1/G₂)/2, a formula that takes the arriving electrons' directions to be randomised. 1 fΩ m² is 10⁻¹⁵ Ω m². Those sizes and methods are of the cell with 6.3 guests per nm². The clean boundary has the same cutoffs, in its own repeat.", "structure_found_by": "The clean boundary is flat, ordered and at 0 K. 2,115 trials on interatomic potentials, ranked by the learned potential PET-MAD, proposed its forms. r²SCAN relaxed the best in a periodic bicrystal, whose boundaries are about 13 Å apart, and this is the lowest that ended soundly, or the simplest that ties with it. It was then set between two perfect crystals at r²SCAN's lattice, which were held at the offset of that bicrystal's grains, and r²SCAN relaxed the 19 Å between them again, in a slab with about 7 Å or more of each. At 1.26 guests per nm², a learned potential proposed the guest's sites, r²SCAN relaxed 5 of them, and the lowest sound one was taken. Each denser cell starts from that site in a smaller repeat, with no new search, so it needn't be the lowest form at its coverage, and whether it would form wasn't calculated. Every cell was relaxed as a bicrystal with guests at one of its two boundaries, whose grains could part and slide, and then between perfect crystals as the clean one was. The guests are an ordered array, and not a random one. The dilute guest had no moment over 0.1 μB, so no cell has spin.", "tests": "On 15 ordered grain boundaries in 11 conductors, 25 Å of each crystal in the slab changed the resistance by at most 0.5%. Relaxing a region about 10 Å thicker around each of those boundaries changed its resistance by at most 2%. As a second code, SIESTA with TBtrans repeated 200 of our smaller ordered boundaries in PBEsol, on the same structures and by the same formula. Of those, 95 had a guest, and 183 were drawn at random. It gave no result on 2 more. Our DFT code's whole resistance differed from SIESTA's by a median 1.3%, and by at most 20%. In seven null tests, in which the guest was the host's own atom in a shaken supercell, the resistance came within 1.5% of the clean boundary's, and our margin for a real change is twice that. Without the refined run, what the guests add in the main method moved by a median 0.2% of the clean boundary's resistance, and by at most 3%, in 51 cells of 19 cases. A null test at copper's coherent twin was then 3.6% off, so without that run the margin is 7% at a boundary that reflects under a tenth.", "lab_check": "We found no usable measurement of what a known amount of an impurity adds to a boundary's resistance. On elemental metals' clean boundaries this method missed its lab check, as in earlier studies, since real polycrystals resisted up to several times as much.", "the_dilute_site": {"about": "In r²SCAN, PBEsol and RPBE, on r²SCAN's structures, scaled to each method's lattice, at a fixed length and at 0 K. A negative energy favours the boundary over the guest's lowest site in the bulk. In 20 tests, twice the area moved such an energy by about 0.04 eV on average (3 to 6% of the mean size), and by 0.2 eV at most. The lab check above isn't of these energies.", "sort": "an added atom", "distance_from_the_boundary's_plane_A": 0.0, "segregation_energy_eV": {"r²SCAN": -3.02, "PBEsol": -2.76, "RPBE": -2.58}}, "by_coverage": [{"guests_per_nm2": 1.26, "guests'_spacing_along_their_rows_and_between_those_A": [9.4, 8.5], "doubts": ["Some of these results are doubtful; see the notes after them."], "results": {"r²SCAN": {"specific_resistance_fOhm_m2": 1.22, "conductance_per_fOhm_m2": 0.4222, "perfect_crystal's_ballistic_conductance_per_fOhm_m2": 0.87, "percent_of_channels_reflected": 51.5, "program's_estimate_of_the_k_sum's_error_in_the_conductance_percent": 0.7}, "PBEsol": {"specific_resistance_fOhm_m2": 1.11, "conductance_per_fOhm_m2": 0.4628, "perfect_crystal's_ballistic_conductance_per_fOhm_m2": 0.952, "percent_of_channels_reflected": 51.4, "program's_estimate_of_the_k_sum's_error_in_the_conductance_percent": 0.7}, "LAK": {"specific_resistance_fOhm_m2": 1.42, "conductance_per_fOhm_m2": 0.3672, "perfect_crystal's_ballistic_conductance_per_fOhm_m2": 0.765, "percent_of_channels_reflected": 52.0, "program's_estimate_of_the_k_sum's_error_in_the_conductance_percent": 0.8}, "PBEsol+SOC": {"specific_resistance_fOhm_m2": 1.31, "conductance_per_fOhm_m2": 0.3915, "perfect_crystal's_ballistic_conductance_per_fOhm_m2": 0.807, "percent_of_channels_reflected": 51.5, "program's_estimate_of_the_k_sum's_error_in_the_conductance_percent": 0.8}}, "clean_boundary's_specific_resistance_fOhm_m2": {"r²SCAN": 1.13, "PBEsol": 1.03, "LAK": 1.28, "PBEsol+SOC": 1.24}, "added_resistance_fOhm_m2": {"r²SCAN": 0.09, "PBEsol": 0.08, "LAK": 0.13, "PBEsol+SOC": 0.07}, "added_as_percent_of_the_clean": {"r²SCAN": 8, "PBEsol": 8, "LAK": 10, "PBEsol+SOC": 6}, "agreement": "All 4 methods with a value have it raise the resistance, by 6% to 10%.", "in_r²SCAN": {"guest's_neighbours_within_1.25_times_its_shortest_bonds_A": {"W": [2.36, 2.36, 2.43, 2.43, 2.47, 2.47, 2.53, 2.53]}, "widening_over_the_clean_boundary_A": 0.1, "grains'_slide_from_the_start_A": 0.17, "largest_change_in_a_distance_under_3.5_A_from_the_start_A": 0.08, "guest's_Bader_charge_e": -1.44}, "notes_on_the_results": {"doubts": ["In r²SCAN and PBEsol and LAK and PBEsol+SOC this cell or the clean one lacks the second, refined self-consistent run, so their difference is less sure."]}}, {"guests_per_nm2": 3.15, "guests'_spacing_along_their_rows_and_between_those_A": [5.3, 6.0], "doubts": ["Some of these results are doubtful; see the notes after them."], "results": {"r²SCAN": {"specific_resistance_fOhm_m2": 1.29, "conductance_per_fOhm_m2": 0.41, "perfect_crystal's_ballistic_conductance_per_fOhm_m2": 0.87, "percent_of_channels_reflected": 52.9, "program's_estimate_of_the_k_sum's_error_in_the_conductance_percent": 0.7}, "PBEsol": {"specific_resistance_fOhm_m2": 1.21, "conductance_per_fOhm_m2": 0.4425, "perfect_crystal's_ballistic_conductance_per_fOhm_m2": 0.951, "percent_of_channels_reflected": 53.5, "program's_estimate_of_the_k_sum's_error_in_the_conductance_percent": 0.7}, "LAK": {"specific_resistance_fOhm_m2": 1.39, "conductance_per_fOhm_m2": 0.3712, "perfect_crystal's_ballistic_conductance_per_fOhm_m2": 0.766, "percent_of_channels_reflected": 51.5, "program's_estimate_of_the_k_sum's_error_in_the_conductance_percent": 0.7}, "PBEsol+SOC": {"specific_resistance_fOhm_m2": 1.43, "conductance_per_fOhm_m2": 0.3754, "perfect_crystal's_ballistic_conductance_per_fOhm_m2": 0.807, "percent_of_channels_reflected": 53.5, "program's_estimate_of_the_k_sum's_error_in_the_conductance_percent": 0.8}}, "clean_boundary's_specific_resistance_fOhm_m2": {"r²SCAN": 1.13, "PBEsol": 1.03, "LAK": 1.28, "PBEsol+SOC": 1.24}, "added_resistance_fOhm_m2": {"r²SCAN": 0.16, "PBEsol": 0.18, "LAK": 0.1, "PBEsol+SOC": 0.19}, "added_as_percent_of_the_clean": {"r²SCAN": 14, "PBEsol": 18, "LAK": 8, "PBEsol+SOC": 15}, "agreement": "All 4 methods with a value have it raise the resistance, by 8% to 18%.", "in_r²SCAN": {"guest's_neighbours_within_1.25_times_its_shortest_bonds_A": {"W": [2.41, 2.41, 2.41, 2.43, 2.43, 2.48, 2.48, 2.53]}, "widening_over_the_clean_boundary_A": 0.23, "grains'_slide_from_the_start_A": 0.62, "largest_change_in_a_distance_under_3.5_A_from_the_start_A": 0.23, "guest's_Bader_charge_e": -1.46}, "notes_on_the_results": {"doubts": ["From its start at the searched site the grains slid by 0.6 Å, and neighbours' distances changed by up to 0.2 Å. So the boundary has changed its form, and the added resistance includes that.", "The methods differ by more than twofold on what the guest adds, so its size is unsettled.", "In r²SCAN and PBEsol and LAK and PBEsol+SOC this cell or the clean one lacks the second, refined self-consistent run, so their difference is less sure."]}}, {"guests_per_nm2": 6.3, "guests'_spacing_along_their_rows_and_between_those_A": [3.2, 5.0], "doubts": ["Some of these results are doubtful; see the notes after them."], "results": {"r²SCAN": {"specific_resistance_fOhm_m2": 2.35, "conductance_per_fOhm_m2": 0.286, "perfect_crystal's_ballistic_conductance_per_fOhm_m2": 0.87, "percent_of_channels_reflected": 67.1, "program's_estimate_of_the_k_sum's_error_in_the_conductance_percent": 0.8}, "PBEsol": {"specific_resistance_fOhm_m2": 2.08, "conductance_per_fOhm_m2": 0.3194, "perfect_crystal's_ballistic_conductance_per_fOhm_m2": 0.951, "percent_of_channels_reflected": 66.4, "program's_estimate_of_the_k_sum's_error_in_the_conductance_percent": 0.7}, "LAK": {"specific_resistance_fOhm_m2": 2.73, "conductance_per_fOhm_m2": 0.2477, "perfect_crystal's_ballistic_conductance_per_fOhm_m2": 0.766, "percent_of_channels_reflected": 67.7, "program's_estimate_of_the_k_sum's_error_in_the_conductance_percent": 0.8}, "PBEsol+SOC": {"specific_resistance_fOhm_m2": 2.28, "conductance_per_fOhm_m2": 0.2842, "perfect_crystal's_ballistic_conductance_per_fOhm_m2": 0.806, "percent_of_channels_reflected": 64.8, "program's_estimate_of_the_k_sum's_error_in_the_conductance_percent": 0.8}}, "clean_boundary's_specific_resistance_fOhm_m2": {"r²SCAN": 1.13, "PBEsol": 1.03, "LAK": 1.28, "PBEsol+SOC": 1.24}, "added_resistance_fOhm_m2": {"r²SCAN": 1.21, "PBEsol": 1.05, "LAK": 1.45, "PBEsol+SOC": 1.04}, "added_as_percent_of_the_clean": {"r²SCAN": 107, "PBEsol": 102, "LAK": 113, "PBEsol+SOC": 84}, "agreement": "All 4 methods with a value have it raise the resistance, by 84% to 113%.", "in_r²SCAN": {"guest's_neighbours_within_1.25_times_its_shortest_bonds_A": {"W": [2.35, 2.39, 2.39, 2.51, 2.51, 2.68, 2.68, 2.76]}, "widening_over_the_clean_boundary_A": 0.47, "grains'_slide_from_the_start_A": 0.84, "largest_change_in_a_distance_under_3.5_A_from_the_start_A": 0.63, "guest's_Bader_charge_e": -1.23}, "notes_on_the_results": {"doubts": ["From its start at the searched site the grains slid by 0.8 Å, and neighbours' distances changed by up to 0.6 Å. So the boundary has changed its form, and the added resistance includes that.", "In r²SCAN and PBEsol and LAK and PBEsol+SOC this cell or the clean one lacks the second, refined self-consistent run, so their difference is less sure."]}}], "the_boundary": {"about": "In r²SCAN, for the clean boundary in the periodic bicrystal. A bond joins atoms within 3.83 Å. An atom is disturbed if its neighbours lie, as a root mean square, over a tenth of the shortest bond from their places in either grain.", "lattice_constants_A": [3.169, 3.169, 3.169], "energy_J_m2": 2.387, "excess_volume_A3_per_A2": 0.31, "repeat's_area_A2": 15.9, "the_boundary's_plane_is": "no mirror or glide plane", "disturbed_atoms_per_nm2": 31.5, "net_bonds_missing_per_nm2": 12.6, "shortest_distances_A": {"bicrystal": {"W–W": 2.57}, "bulk": {"W–W": 2.74}}}, "structure_at_6.3_guests_per_nm2": {"guest's_place_among_the_atoms_between_counted_from_0": 10, "repeat_in_the_plane_A": [[3.169, 0.0, 0.0], [1.5845, 5.0106, 0.0]], "lower_crystal": {"fills_the_heights_below_A": 3.671, "vectors_A": [[3.169, 0.0, 0.0], [-1.5845, 5.0106, 0.0], [-1.5845, 2.0042, 1.0021]], "atoms_A": [["W", 3.471, 3.519, 7.178]]}, "atoms_between_A": [["W", 3.471, 2.515, 4.168], ["W", 1.886, 4.518, 5.173], ["W", 1.886, 1.513, 6.18], ["W", 3.47, 3.517, 7.179], ["W", 0.301, 0.505, 8.175], ["W", 1.885, 2.516, 9.193], ["W", 3.469, 4.522, 10.171], ["W", 3.469, 1.442, 11.145], ["W", 1.885, 3.516, 12.205], ["W", 1.883, 0.612, 13.275], ["S", 3.469, 2.515, 13.686], ["W", 1.882, 4.179, 15.065], ["W", 3.467, 2.075, 15.994], ["W", 1.882, 0.105, 16.981], ["W", 1.882, 3.088, 18.001], ["W", 3.466, 1.087, 18.997], ["W", 3.466, 4.099, 19.986], ["W", 1.882, 2.095, 20.994], ["W", 0.297, 0.09, 21.997], ["W", 3.465, 3.099, 23.002]], "upper_crystal": {"fills_the_heights_above_A": 23.501, "vectors_A": [[-3.169, 0.0, 0.0], [1.5845, -5.0106, 0.0], [1.5845, -2.0042, 1.0021]], "atoms_A": [["W", 3.465, 4.103, 19.993]]}}, "run_times": ["r²SCAN relaxation between two leads, in our DFT code, 2 runs (33 to 34 atoms): 33 to 119 s each on 16 vCPUs (AMD EPYC, Intel Xeon).", "r²SCAN relaxation of a bicrystal and its third vector, in our DFT code (131 atoms): 308 s on 32 vCPUs (Intel Xeon).", "r²SCAN relaxation of a bicrystal and its third vector, in our DFT code (130 atoms): 16 s on one H100.", "r²SCAN relaxation between two leads, in our DFT code, 2 runs (67 to 166 atoms): 155 to 505 s each on 32 vCPUs (Intel Xeon).", "r²SCAN transmission in our DFT code (246 atoms): 417 s on one H100.", "PBEsol transmission in our DFT code (246 atoms): 427 s on one H100.", "LAK transmission in our DFT code (246 atoms): 498 s on one H100.", "PBEsol+SOC transmission in our DFT code, 3 runs (49 to 246 atoms): 241 to 2,629 s each on one H100.", "r²SCAN transmission in our DFT code, 2 runs (49 to 50 atoms): 1,465 to 1,776 s each on 16 vCPUs (AMD EPYC 9755, Intel Xeon).", "PBEsol transmission in our DFT code, 2 runs (49 to 50 atoms): 1,452 to 2,254 s each on 16 vCPUs (Intel Xeon).", "LAK transmission in our DFT code, 2 runs (49 to 50 atoms): 1,900 to 2,109 s each on 16 vCPUs (AMD EPYC 9755, Intel Xeon).", "r²SCAN relaxation of a bicrystal and its third vector, in our DFT code, 4 runs (26 to 53 atoms): 27 to 157 s each on 16 vCPUs (AMD EPYC, AMD EPYC 9755, Intel Xeon).", "r²SCAN transmission in our DFT code (99 atoms): 1,340 s on 32 vCPUs (AMD EPYC).", "PBEsol transmission in our DFT code (99 atoms): 1,350 s on 32 vCPUs (AMD EPYC).", "LAK transmission in our DFT code (99 atoms): 3,845 s on 32 vCPUs (Intel Xeon).", "PBEsol+SOC transmission in our DFT code (50 atoms): 7,617 s on 32 vCPUs (Intel Xeon)."]}